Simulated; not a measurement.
{"title": "The binding of Co–Co pairs in Cu", "host": {"structure": "face-centred cubic", "space_group": "Fm-3m (225)", "sites_in_the_supercell": 108, "its_shortest_side_Å": 10.7}, "method": "Plane-wave PAW DFT in VASP 6.6.1, at 0 K and with no zero-point energy, in one periodic supercell of the ideal crystal. The learned potential PET-MAD proposed starts, and r²SCAN relaxed them. PBEsol and RPBE are single points on those structures, scaled to each one's own volume, and might themselves prefer others. All three share r²SCAN's corrections for a denser k-mesh and for elastic images. Relaxations were at a fixed lattice, at 420 eV on a 2×2×2 shifted mesh. The pairs' began shaken, and any symmetry that they nearly ended with was then made exact. The guests' values are from final single points at 500 eV, on a 4×4×4 shifted mesh, with Gaussian smearing of 0.2 eV extrapolated to none. The denser mesh is 6×6×6 shifted, with r²SCAN's density held, so VASP warns of its stress and forces, which aren't used. The potential relaxed 16 placings of the pair, and r²SCAN 3 of those: the nearest few, and the potential's lowest. So a lower form, or a bound one further apart, can have been missed. Alone, Co was relaxed with spin. The pairs were relaxed with spin, with their two moments both parallel and opposed. A run with spin began with a few cycles of PBEsol+U, which aren't meant to converge, so that its moments started full. No value has a U.", "definitions": "A binding energy is the total energy of the two lone guests' cells, less that of the pair's cell and the perfect one, so it's positive where they attract. It's corrected for each cell's elastic energy with its periodic images, by point dipoles in an anisotropic continuum, from r²SCAN's stresses and stiffness in all three methods. Each guest is on the site that r²SCAN found lowest for it alone, of those listed as tried, and may shift in a pair. Only the lowest place of each sort is given, and another, such as a second kind of void, can lie within 0.03 eV. The host lacks only the atoms that the guests replace. No further vacancy, antisite or third guest takes part, and nothing precipitates, though any of those may lie far lower. Spins are collinear, with no spin–orbit coupling. A relaxation volume is that by which the free crystal would swell, and a moment is that in the atom's own sphere. A guest's neighbours are the host's atoms up to 0.35 Å beyond its nearest. A lone guest's offset of under 0.1 Å from its site may only be left from a shaken start.", "lab_check": "Pairs of two substitutional guests narrowly missed one of our marks against measurements. For five first-neighbour pairs of In in Cu and Ag, measured by perturbed angular correlation (tabulated by Baumvol et al., Phys. Rev. B 22, 5115), r²SCAN's mean error is 0.032 eV, or 29% of their mean binding, where the mark was 30%. But its mean error in their differences is 78% of the mean difference, where the mark was 70%. The sign is right in those five, and in five of six others of In in Ag (measured by Sternik and Królas). The sixth, In–Mn, attracts in the lab, while r²SCAN finds next to no binding. No other host, and no non-metal guest, was checked.", "known_errors": "The cell's size is probably the largest error. Going from 108 to 256 atoms moved r²SCAN's binding energy of the closest pair by 0.004 eV (2%) for Al–Al in Cu and 0.005 (10%) for Cu–Cu in Al, but by 0.08 (48%) for Ti–O in Al, whose greatest fell by 0.06 (60%). So one of under about 0.1 eV may be the cell's, even where the methods agree. Relaxing at the coarser settings can leave 0.02 eV, which is 20% of a weak binding of 0.1 eV. In five cases, denser meshes moved r²SCAN's by up to 0.024 eV (at most 14% of a case's largest), and the other two methods', with the shared correction, by up to 0.04 (at most 42%). In two, a higher cutoff with harder datasets moved them by up to 0.008 eV (5%). Those tests moved a lone guest's relaxation volume by up to 1.3 Å³ (20%). A harder search with the same potential, from another seed, found no lower pair in 6 of 6 cases. All these tests were in Al or Cu, but for one of the self-consistent mesh in Mo. Halving the smearing moves a binding energy by 0.005 eV on average (5% of a weak one), and by up to 0.025. No second code has repeated these values.", "host's_volume_per_atom_Å³": {"r²SCAN": 11.39, "PBEsol": 11.31, "RPBE": 12.41}, "lone_guests_in_r²SCAN": {"Co": {"site": "in place of Cu", "neighbours_Å": "12 Cu at 2.53", "off_its_site_Å": 0.0, "Bader_charge": 0.2, "moment_μB": 1.87, "relaxation_volume_Å³": 0.6, "principal_elastic_dipoles_eV": [0.6, 0.6, 0.6]}}, "pairs": [{"distance_Å": 2.52, "binding_energy_eV": {"r²SCAN": 0.027, "PBEsol": 0.179, "RPBE": 0.175}, "of_which_the_corrections_eV": {"for_images": 0.0, "to_the_densest_mesh": 0.004}, "r²SCAN": {"their_sites'_distance_Å": 2.53, "shared_neighbours": 4, "change_in_relaxation_volume_Å³": -0.6, "host's_largest_move_Å": 0.01, "first Co": {"neighbours_Å": "10 Cu at 2.53, 1 Cu at 2.54", "off_its_site_Å": 0.0, "Bader_charge": 0.17, "moment_μB": 1.83}, "second Co": {"neighbours_Å": "10 Cu at 2.53, 1 Cu at 2.54", "off_its_site_Å": 0.0, "Bader_charge": 0.17, "moment_μB": 1.83}, "other_orders_of_the_moments": [{"moments_μB": [1.86, -1.86], "eV_above": 0.05}]}}, {"distance_Å": 3.58, "binding_energy_eV": {"r²SCAN": 0.019, "PBEsol": 0.003, "RPBE": 0.025}, "of_which_the_corrections_eV": {"for_images": 0.0, "to_the_densest_mesh": -0.002}, "r²SCAN": {"their_sites'_distance_Å": 3.57, "shared_neighbours": 4, "change_in_relaxation_volume_Å³": -0.1, "host's_largest_move_Å": 0.01, "first Co": {"neighbours_Å": "12 Cu at 2.53", "off_its_site_Å": 0.01, "Bader_charge": 0.2, "moment_μB": 1.87}, "second Co": {"neighbours_Å": "12 Cu at 2.53", "off_its_site_Å": 0.01, "Bader_charge": 0.2, "moment_μB": 1.87}, "other_orders_of_the_moments": [{"moments_μB": [1.87, -1.87], "eV_above": 0.019}]}}, {"distance_Å": 4.38, "binding_energy_eV": {"r²SCAN": -0.005, "PBEsol": -0.015, "RPBE": -0.008}, "of_which_the_corrections_eV": {"for_images": 0.0, "to_the_densest_mesh": -0.001}, "r²SCAN": {"their_sites'_distance_Å": 4.37, "shared_neighbours": 2, "change_in_relaxation_volume_Å³": -0.1, "host's_largest_move_Å": 0.01, "first Co": {"neighbours_Å": "12 Cu at 2.53", "off_its_site_Å": 0.0, "Bader_charge": 0.2, "moment_μB": 1.88}, "second Co": {"neighbours_Å": "12 Cu at 2.53", "off_its_site_Å": 0.0, "Bader_charge": 0.2, "moment_μB": 1.88}, "other_orders_of_the_moments": [{"moments_μB": [1.88, -1.88], "eV_above": 0.001}]}}], "greatest_binding_energy_of_these_eV": {"r²SCAN": 0.027, "PBEsol": 0.179, "RPBE": 0.175}, "the_methods'_agreement": {"the_closest_form": "attracts in r²SCAN, PBEsol and RPBE", "each_method's_lowest_form": "attracts in r²SCAN, PBEsol and RPBE", "methods_that_prefer_another_form_than_r²SCAN's_by_over_0.02_eV": "none"}, "pairing_constant": {"about": "The number of pairs over the product of the lone guests' numbers, all three counted per host atom, in a dilute solution at equilibrium. It's summed over the listed forms that bind, each by its number of orientations, and has no vibrational or magnetic entropy, so it's good only to an order of magnitude at best. It's less sure where a lone guest rattles on its site, as F does in Cu, whose 24 orientations could as well count as one. The guests may not move fast enough to reach it.", "log10_at_100_°C": {"r²SCAN": 1.3, "PBEsol": 3.2, "RPBE": 3.1}, "log10_at_400_°C": {"r²SCAN": 1.1, "PBEsol": 2.1, "RPBE": 2.1}}, "atoms_near_r²SCAN's_lowest_pair_Å": "Co 0.00 0.00 0.00; Co 1.78 -1.78 0.00; Cu 1.79 0.01 1.79; Cu 1.79 0.01 -1.79; Cu -0.01 -1.79 1.79; Cu -0.01 -1.79 -1.79; Cu 1.79 1.79 0.00; Cu -1.79 0.01 1.79; Cu -0.01 1.79 1.79; Cu 3.57 0.01 0.00; Cu -0.01 -3.57 0.00; Cu 1.79 -3.57 1.79; Cu -1.79 -1.79 0.00; Cu -1.79 0.01 -1.79; Cu -0.01 1.79 -1.79; Cu 1.79 -3.57 -1.79; Cu 3.57 -1.79 1.79; Cu 3.57 -1.79 -1.79; Cu -1.79 1.79 0.00; Cu 3.58 -3.58 0.00", "run_times": ["a reference's energy against its size, by r²SCAN in VASP (1 atoms): 138 s on 32 vCPUs (AMD EPYC).", "a reference's energy against its size, by PBEsol in VASP (1 atoms): 50 s on 32 vCPUs (AMD EPYC).", "a reference's energy against its size, by RPBE in VASP (1 atoms): 55 s on 32 vCPUs (AMD EPYC).", "a relaxation by r²SCAN at the quick settings, in VASP, 8 runs (108 atoms): 539 to 3,975 s each on 32 vCPUs (AMD EPYC, Intel Xeon).", "the strained host, for its stiffness, by r²SCAN in VASP, 6 runs (1 atoms): 391 to 592 s each on 32 vCPUs (AMD EPYC).", "tests of the perfect cell for a distortion and a moment, by r²SCAN in VASP (108 atoms): 4,659 s on 32 vCPUs (AMD EPYC).", "a single point by r²SCAN at the final settings, and on a denser mesh with its density held, in VASP, 10 runs (108 atoms): 1,331 to 32,008 s each on 32 vCPUs (AMD EPYC, Intel Xeon).", "a search with the learned potential PET-MAD, 2 runs: 32 to 42 s each on 8 vCPUs (Intel Xeon).", "a single point by PBEsol at the final settings, in VASP, 5 runs (108 atoms): 366 to 17,436 s each on 32 vCPUs (AMD EPYC).", "a single point by RPBE at the final settings, in VASP, 5 runs (108 atoms): 449 to 8,710 s each on 32 vCPUs (AMD EPYC)."]}